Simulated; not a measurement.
{"formula": "Rb3Mn2I2Cl5", "space_group": "I4/mmm", "property": "orbital make-up of the electronic states", "method": {"name": "r²SCAN+U+rVV10 (U = 1.7 eV on Mn), with Löwdin's projections of the states", "program": "our DFT code", "known_error": "In our tests on eleven compounds of Cr to Ni, VASP's U, which acts on other orbitals than our DFT code's, gave the d states 1 to 9 points more of the valence edge, in one made the lowest empty state another band's, and moved the d states' centre up by up to 0.4 eV and the anion's p down by up to 0.6 in the five where those were compared, while another choice of orbitals often changes a share by 10 to 60% of itself."}, "notes": ["Our DFT code projects the states on free atoms' orbitals, made orthogonal by Löwdin's method, and our own script averages over energy, so counts and shares are approximate.", "A shell's centre is the mean energy of the middle 80% of its filled states, over all its element's atoms, and its marks are the means around their 10% and 90% points. Its count includes its share of the bonds, so a formally empty shell has one too.", "Energies are from the valence-band top, and states are counted down to −12 eV, or −17 for Rb 4p, I 5p and Cl 3p. A shell may have gaps between its marks, so its centre is a mean and needn't be a level. Weight in a distant band can pull a mark far out, and the centre too.", "The U lowers the filled states of the shell that it acts on and raises the empty ones, so these figures depend on its size.", "The shares of the highest filled and the lowest empty state are means over any states that are degenerate with them. Those within 0.3 eV can differ, since a flatter band nearby can outweigh that state.", "The rest of the states lies in shells that aren't named, such as most elements' outer s, or in no orbital, as between the atoms. At the lowest empty state it is so large that the named shells are a poor description. Most metals' empty p shells aren't projected on, so their neighbours' counts and shares take in part of that weight.", "These states are calculated without spin–orbit coupling, which would split I 5p and Rb 4p.", "The remaining notes are on the crystal's structure and ground state.", "In our tests on five chlorides and bromides, the gap in r²SCAN with a U was up to 1.5 eV too narrow.", "With spin–orbit coupling a gap in r²SCAN+U+rVV10 is usually too narrow, so it needn't be nearer the real one than the gap without.", "r²SCAN+U+rVV10 can choose the wrong magnetic order, or give one to a crystal that really has none."], "structure": {"cell": {"a": 5.098, "c": 27.661}, "sites": [["Rb", "2a", 0, 0, 0], ["Rb", "4e", 0, 0, 0.1706], ["Mn", "4e", 0, 0, 0.4083], ["I", "4e", 0, 0, 0.3043], ["Cl", "2b", 0, 0, 0.5], ["Cl", "8g", 0, 0.5, 0.0881]], "relaxed_in": "r²SCAN+U+rVV10 (U = 1.7 eV on Mn)", "starting_structure": "a calculated one from the Alexandria database"}, "values": {"filled_shells": {"Rb 4p": {"electrons_per_atom": 6.0, "centre_eV": -9.35, "lower_mark_eV": -9.4, "upper_mark_eV": -9.2}, "Mn 3d": {"electrons_per_atom": 5.2, "centre_eV": -3.01, "lower_mark_eV": -4.2, "upper_mark_eV": -1.0}, "I 5p": {"electrons_per_atom": 5.7, "centre_eV": -0.65, "lower_mark_eV": -2.0, "upper_mark_eV": -0.2}, "Cl 3p": {"electrons_per_atom": 5.7, "centre_eV": -2.32, "lower_mark_eV": -4.1, "upper_mark_eV": -1.1}}, "shares_within_0.3_eV_of_the_valence_band_top_percent": {"I 5p": 75, "Cl 3p": 13, "Mn 3d": 9, "the rest": 2}, "shares_within_0.3_eV_of_the_conduction_band_bottom_percent": {"Mn 3d": 84, "Cl 3p": 2, "I 5p": 1, "the rest": 13}, "shares_of_the_highest_filled_state_percent": {"I 5p": 57, "Cl 3p": 24, "Mn 3d": 17, "the rest": 3}, "shares_of_the_lowest_empty_state_percent": {"I 5p": 5, "Mn 3d": 4, "Cl 3p": 1, "the rest": 90}}, "ground_state": {"method": "r²SCAN+U+rVV10", "program": "our DFT code", "energy_above_hull_meV_per_atom": 0, "magnetic_order": "antiferromagnetic"}, "notes_on_the_results": {"notes": ["The highest energy at which Rb 4p holds most of the states is −9.14 eV, and the next band begins 3.95 eV above that."]}, "run_times": {"this_property": ["Our DFT code, r²SCAN+U+rVV10 single point with density of states (24 atoms, 4×4×4 k-mesh, 8×8×8 k-mesh for the density of states, spin-polarised): 3.4 min on 16 vCPUs (Intel Xeon)."]}}